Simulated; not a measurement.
{"formula": "KTl2WCl8", "space_group": "P2/m", "property": "orbital make-up of the electronic states", "method": {"name": "r²SCAN+U+rVV10 (U = 3 eV on W), with Löwdin's projections of the states", "program": "our DFT code", "known_error": "In our tests on eleven compounds of Cr to Ni, VASP's U, which acts on other orbitals than our DFT code's, gave the d states 1 to 9 points more of the valence edge, in one made the lowest empty state another band's, and moved the d states' centre up by up to 0.4 eV and the anion's p down by up to 0.6 in the five where those were compared, while another choice of orbitals often changes a share by 10 to 60% of itself."}, "notes": ["Our DFT code projects the states on free atoms' orbitals, made orthogonal by Löwdin's method, and our own script averages over energy, so counts and shares are approximate.", "A shell's centre is the mean energy of the middle 80% of its filled states, over all its element's atoms, and its marks are the means around their 10% and 90% points. Its count includes its share of the bonds, so a formally empty shell has one too.", "Energies are from the valence-band top, and states are counted down to −17 eV. A shell may have gaps between its marks, so its centre is a mean and needn't be a level. Weight in a distant band can pull a mark far out, and the centre too.", "The U lowers the filled states of the shell that it acts on and raises the empty ones, so these figures depend on its size.", "The shares of the highest filled and the lowest empty state are means over any states that are degenerate with them. Those within 0.3 eV can differ, since a flatter band nearby can outweigh that state.", "The rest of the states lies in shells that aren't named, such as most elements' outer s, or in no orbital, as between the atoms. Most metals' empty p shells aren't projected on, so their neighbours' counts and shares take in part of that weight.", "These states are calculated without spin–orbit coupling, which would split Tl 6p and W 5d.", "The remaining notes are on the crystal's structure and ground state.", "The magnetic orders were compared without spin–orbit coupling, which is strong on W, and can change which is lowest.", "r²SCAN+U+rVV10 can choose the wrong magnetic order, or give one to a crystal that really has none."], "caution": "The crystal's structure or ground state is in some doubt; see the notes after the results.", "values": {"filled_shells": {"K 3p": {"electrons_per_atom": 6.0, "centre_eV": -12.29, "lower_mark_eV": -12.4, "upper_mark_eV": -12.2}, "Tl 6s": {"electrons_per_atom": 1.9, "centre_eV": -3.3, "lower_mark_eV": -5.2, "upper_mark_eV": -0.3}, "Tl 6p": {"electrons_per_atom": 0.8, "centre_eV": null, "lower_mark_eV": null, "upper_mark_eV": -0.7}, "W 5d": {"electrons_per_atom": 4.2, "centre_eV": null, "lower_mark_eV": null, "upper_mark_eV": -0.8}, "Cl 3p": {"electrons_per_atom": 5.4, "centre_eV": -2.67, "lower_mark_eV": -4.9, "upper_mark_eV": -1.1}}, "shares_within_0.3_eV_of_the_valence_band_top_percent": {"Cl 3p": 62, "Tl 6s": 28, "Tl 6p": 5, "W 5d": 4, "the rest": 1}, "shares_within_0.3_eV_of_the_conduction_band_bottom_percent": {"W 5d": 59, "Cl 3p": 32, "Tl 6s": 4, "Tl 6p": 2, "the rest": 2}, "shares_of_the_highest_filled_state_percent": {"Cl 3p": 66, "Tl 6s": 30, "Tl 6p": 3, "the rest": 1}, "shares_of_the_lowest_empty_state_percent": {"W 5d": 66, "Cl 3p": 28, "Tl 6p": 2, "Tl 6s": 1, "the rest": 3}}, "structure": {"cell": {"a": 5.759, "b": 8.989, "c": 7.638, "beta": 114.24}, "sites": [["K", "1a", 0, 0, 0], ["Tl", "2k", 0, 0.2372, 0.5], ["W", "1b", 0, 0.5, 0], ["Cl", "2m", 0.2981, 0, 0.7376], ["Cl", "2n", 0.2326, 0.5, 0.8185], ["Cl", "4o", 0.2636, 0.3117, 0.2044]], "relaxed_in": "r²SCAN+U+rVV10 (U = 3 eV on W)", "starting_structure": "a calculated one from the Alexandria database"}, "ground_state": {"method": "r²SCAN+U+rVV10", "program": "our DFT code", "energy_above_hull_meV_per_atom": 99, "magnetic_order": "antiferromagnetic"}, "notes_on_the_results": {"notes": ["Part of Tl 6p lies far down, among the s bands, which pull its lower mark down to −15.0 eV, and can pull its centre too, which comes out at −5.01 eV, so neither is given as a value.", "Part of W 5d lies far down, among the s bands, which pull its lower mark down to −10.4 eV, and can pull its centre too, which comes out at −4.35 eV, so neither is given as a value.", "The highest energy at which K 3p holds most of the states is −12.19 eV, and the next band begins 2.25 eV above that.", "The remaining notes are on the crystal's structure and ground state.", "The crystal's strongest bonds, judged by their lengths, formed layers before its relaxation, and now form a three-dimensional network.", "The electrons with a U may settle in several states, and this is the lowest that a search found in this cell.", "The gap in r²SCAN+U+rVV10 may be too narrow, but a U on Mo or W can also open a gap in a crystal that is really a metal."]}, "run_times": {"this_property": ["Our DFT code, r²SCAN+U+rVV10 single point with density of states (24 atoms, 60 k-points, 280-point k-mesh for the density of states, spin-polarised): 4.0 min on 16 vCPUs (Intel Xeon)."]}}